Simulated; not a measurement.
{"formula": "SrGa2P2", "space_group": "P2/m", "property": "electric field gradients and quadrupole couplings", "method": {"name": "r²SCAN", "program": "dft", "known_error": "In our tests on 74 crystals, 83 quadrupole couplings of various elements lay typically 10% from the measured ones, and within 25% four times in five, though small ones can be far off."}, "notes": ["The gradients are for atoms at rest. Vzz is the tensor's principal value of largest size. A coupling is the size of eQVzz/h, for the isotope's tabulated quadrupole moment Q (Stone, IAEA, INDC(NDS)-0833, 2021). A site's number counts its element's sites in the structure's order."], "caution": "Some of these results are doubtful; see the notes after them.", "structure": {"cell": {"a": 9.408, "b": 3.916, "c": 12.215, "beta": 96.23}, "sites": [["Sr", "1a", 0, 0, 0], ["Sr", "1g", 0.5, 0, 0.5], ["Sr", "2n", 0.1963, 0.5, 0.2786], ["Ga", "2m", 0.111, 0, 0.5659], ["Ga", "2m", 0.3975, 0, 0.0548], ["Ga", "2n", 0.1986, 0.5, 0.8269], ["Ga", "2n", 0.3998, 0.5, 0.7217], ["P", "2m", 0.0586, 0, 0.759], ["P", "2m", 0.4468, 0, 0.2538], ["P", "2n", 0.244, 0.5, 0.0246], ["P", "2n", 0.2609, 0.5, 0.5396]], "relaxed_in": "r²SCAN", "starting_structure": "a calculated one from the Open Quantum Materials Database"}, "values": {"sites": {"Sr1": {"Vzz_1e21_V_per_m2": 0.95, "asymmetry": 0.68, "isotope": "87Sr", "quadrupole_coupling_size_MHz": 6.99, "highest_NQR_line_MHz": 1.12}, "Sr2": {"Vzz_1e21_V_per_m2": 1.37, "asymmetry": 0.8, "isotope": "87Sr", "quadrupole_coupling_size_MHz": 10.1, "highest_NQR_line_MHz": 1.6}, "Sr3": {"Vzz_1e21_V_per_m2": -2.32, "asymmetry": 0.89, "isotope": "87Sr", "quadrupole_coupling_size_MHz": 17.1, "highest_NQR_line_MHz": 2.66}, "Ga1": {"Vzz_1e21_V_per_m2": -6.35, "asymmetry": 0.06, "Vzz_axis": "towards a neighbouring Ga", "isotope": "69Ga", "quadrupole_coupling_size_MHz": 26.3, "highest_NQR_line_MHz": 13.1}, "Ga2": {"Vzz_1e21_V_per_m2": -6.29, "asymmetry": 0.13, "Vzz_axis": "towards a neighbouring Ga", "isotope": "69Ga", "quadrupole_coupling_size_MHz": 26.0, "highest_NQR_line_MHz": 13.0}, "Ga3": {"Vzz_1e21_V_per_m2": -7.19, "asymmetry": 0.18, "Vzz_axis": "towards a neighbouring Ga", "isotope": "69Ga", "quadrupole_coupling_size_MHz": 29.7, "highest_NQR_line_MHz": 15.0}, "Ga4": {"Vzz_1e21_V_per_m2": -7.23, "asymmetry": 0.13, "Vzz_axis": "towards a neighbouring Ga", "isotope": "69Ga", "quadrupole_coupling_size_MHz": 29.9, "highest_NQR_line_MHz": 15.0}, "P1": {"Vzz_1e21_V_per_m2": -3.26, "asymmetry": 0.16}, "P2": {"Vzz_1e21_V_per_m2": -3.36, "asymmetry": 0.63}, "P3": {"Vzz_1e21_V_per_m2": -3.79, "asymmetry": 0.26}, "P4": {"Vzz_1e21_V_per_m2": -3.04, "asymmetry": 0.05}}}, "ground_state": {"method": "r²SCAN", "program": "dft", "energy_above_hull_meV_per_atom": 0, "magnetic_order": "none"}, "notes_on_the_results": {"notes": ["By Löwdin's projections, Ga1's p orbital along the axis of Vzz holds 0.74 electrons, and the two across it 0.58 each on average; Ga3's p orbital along the axis of Vzz holds 0.77 electrons, and the two across it 0.57 each on average; Ga4's p orbital along the axis of Vzz holds 0.78 electrons, and the two across it 0.57 each on average. These counts move charge from anions to cations, so they compare only between sites with like neighbours, and to about 0.03 electron. In our tests such counts followed large changes of a gradient, but not always those of about 10%.", "Where the asymmetry is near 1, Vzz's sign and axis say little.", "The remaining notes are on the crystal's structure and ground state.", "At its size, the gap in r²SCAN is typically 20 to 40% too narrow, by our tests, and can be under half the real one."]}, "run_times": {"this_property": ["r²SCAN single point with electric field gradients (20 atoms, 84 k-points): 8 s on 16 vCPUs (AMD EPYC).", "r²SCAN single point (20 atoms, 84 k-points): 13 s on 16 vCPUs (AMD EPYC).", "Together these used 5.6 vCPU-minutes."]}}